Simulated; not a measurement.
{"formula": "BaFeH2P3O11", "space_group": "P1", "property": "magnetic ordering temperature, exchange couplings and magnons", "method": {"name": "r²SCAN+U (U = 2.5 eV on Fe) fit to collinear orders' energies, with a classical Monte Carlo", "program": "The DFT code and UppASD 6.0.2", "known_error": "On oxides and fluorides with a U it was mostly too low, and came within a quarter of the measured ordering temperature for 7 of 9 in our first test but only 1 of 11 in a second, where it gave 0.1 to 2 times the measured one, and it was far too high for a ferromagnetic iodide."}, "notes": ["The couplings are from the energies of collinear orders, with the relaxed crystal held. 18 runs were made, in cells of up to 72 atoms. The k-meshes have 12 to 30 points.", "The Curie–Weiss temperature is much rougher than an ordering temperature, and can have the wrong sign where couplings compete.", "A coupling's neighbours are the number of such pairs that an atom of its first site has, on average.", "With the same couplings, quantum spins S would have mean-field and Curie–Weiss temperatures (S + 1)/S times as large as these classical ones.", "With a U the couplings and magnons may still be too strong. Classical spins order too low, which can hide that in the temperature.", "An element's sites are numbered as they come in the structure.", "The remaining notes are on the crystal's structure and ground state.", "In our tests on oxides, the gap in r²SCAN with a U missed measured ones by 0.5 eV on average, and was about as often too wide as too narrow.", "r²SCAN+U can choose the wrong magnetic order, or give one to a crystal that really has none."], "caution": "Some of these results are doubtful; see the notes after them.", "values": {"curie_temperature_K": 7.5, "mean_field_temperature_K": 20, "curie_weiss_temperature_K": -20, "model_keeps_the_order": true, "magnon_bandwidth_meV": 2.1, "mean_spins_with_what_they_induce_μB": {"Fe1": 5.0, "Fe2": 5.0}, "chief_couplings": [{"pair": "Fe1–Fe2", "distance_Å": 4.93, "neighbours": 1, "spins": "opposed", "J_meV": -0.88}, {"pair": "Fe1–Fe2", "distance_Å": 5.04, "neighbours": 1, "spins": "opposed", "J_meV": -0.42}, {"pair": "Fe1–Fe2", "distance_Å": 6.05, "neighbours": 1, "spins": "opposed", "J_meV": -1.95}, {"pair": "Fe1–Fe2", "distance_Å": 6.08, "neighbours": 1, "spins": "opposed", "J_meV": -1.94}]}, "structure": {"cell": {"a": 6.89, "b": 7.667, "c": 8.702, "alpha": 106.69, "beta": 101.46, "gamma": 96.43}, "sites": [["Ba", "1a", 0.0057, 0.0063, -0.0015], ["Ba", "1a", 0.3317, 0.6556, 0.3201], ["Fe", "1a", 0.1644, 0.3294, 0.658], ["Fe", "1a", 0.6706, 0.3324, 0.165], ["H", "1a", 0.0146, 0.8863, 0.4987], ["H", "1a", 0.323, 0.7731, 0.8212], ["H", "1a", 0.6551, 0.8409, 0.6615], ["H", "1a", 0.6663, 0.8251, 0.147], ["P", "1a", 0.376, 0.1834, 0.359], ["P", "1a", 0.4513, 0.0313, 0.7866], ["P", "1a", 0.569, 0.5723, 0.9302], ["P", "1a", 0.7637, 0.0817, 0.3884], ["P", "1a", 0.8847, 0.634, 0.5392], ["P", "1a", 0.9602, 0.4771, 0.9617], ["O", "1a", 0.0016, 0.5008, 0.5979], ["O", "1a", 0.0416, 0.3256, 0.8515], ["O", "1a", 0.0416, 0.7593, 0.484], ["O", "1a", 0.0831, 0.6675, 0.0149], ["O", "1a", 0.2519, 0.9932, 0.3043], ["O", "1a", 0.2937, 0.3343, 0.4693], ["O", "1a", 0.2971, 0.9009, 0.8382], ["O", "1a", 0.3334, 0.1608, 0.725], ["O", "1a", 0.3902, 0.5553, 0.7919], ["O", "1a", 0.4056, 0.2404, 0.2068], ["O", "1a", 0.5195, 0.9013, 0.6428], ["O", "1a", 0.5176, 0.4898, 0.0596], ["O", "1a", 0.5997, 0.1865, 0.4642], ["O", "1a", 0.6273, 0.1275, 0.9349], ["O", "1a", 0.6668, 0.7787, 0.0155], ["O", "1a", 0.6665, 0.8792, 0.305], ["O", "1a", 0.7111, 0.5336, 0.3873], ["O", "1a", 0.7356, 0.474, 0.8558], ["O", "1a", 0.8155, 0.7639, 0.6781], ["O", "1a", 0.8174, 0.1679, 0.2604], ["O", "1a", 0.9306, 0.4216, 0.1143], ["O", "1a", 0.9449, 0.1048, 0.528]], "relaxed_in": "r²SCAN+U (U = 2.5 eV on Fe)", "starting_structure": "a calculated one from the Materials Project"}, "ground_state": {"method": "r²SCAN+U", "program": "dft", "energy_above_hull_meV_per_atom": 0, "magnetic_order": "ferrimagnetic"}, "notes_on_the_results": {"notes": ["They are fitted to E = −Σ J e·e over pairs of unit vectors, so a positive J favours parallel spins. There are 7 couplings, out to 7.6 Å, which take in those of longer bonds. Of the couplings, 3 are too small to tell from none, and taken as none. The fit misses the energies by 0.02 meV per spin, where those energies span 5.2 meV per spin.", "All of one atom's couplings add up to: Fe1 +5.19, Fe2 +5.19 meV. In such a sum each counts as positive where it favours this order. In the model, parallel spins lie 5.2 meV per spin above this order, with the structure held.", "In the model this order is stable against every small turn, so no spiral, canting or other order lies lower.", "In one direction its order has next to no stiffness, since its layers or chains are hardly coupled or since couplings cancel, and a lone layer or chain of such spins never quite orders. So the Monte Carlo's figure is only an estimate: the temperature at which the order spreads across the finite sample that was simulated, or across one of its layers. Whether and where the real crystal orders would depend on its anisotropy and on quantum fluctuations, which are left out.", "The magnons are from linear spin-wave theory without anisotropy, and long waves travel at 1.7 km/s in the fastest direction. The long waves' speed in the slowest direction couldn't be settled.", "The remaining notes are on the crystal's structure and ground state.", "Its opposed Fe moments are equal, as in an antiferromagnet, and it counts as ferrimagnetic only because no symmetry relates their sites."]}, "run_times": {"this_property": ["r²SCAN+U single point, 18 runs (spin-polarised): from 26 s (72 atoms, 12 k-points) to 2.1 min (72 atoms, 18 k-points) on 16 vCPUs (Intel Xeon), summing to 15 min.", "UppASD, classical Heisenberg Monte Carlo temperature scan with the model's ground state and spin waves (2 spins and 4 couplings per cell, supercells of some thousands of spins): 29 s on 16 vCPUs (AMD EPYC).", "Together these used 4.2 vCPU-hours."]}}